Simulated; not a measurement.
{"formula": "NaYMgWO6", "space_group": "P2_1", "property": "piezoelectric response", "method": {"name": "r²SCAN, from the Berry phases and stresses of strained cells, the Born charges and the vibrations at Γ, at 0 K", "program": "dft", "known_error": "In our tests of r²SCAN on three crystals like wurtzite, d₃₃ was 2 to 20% from the measured one, and a soft crystal's coefficients, or those whose electrons' and atoms' parts largely cancel, can be much further off."}, "notes": ["The coefficients are the independent ones of one domain, in Voigt's notation, with x along a and y in the plane of a and b. e is for a held strain, and d for a free crystal. Both change sign in the inverted crystal.", "The values leave out spin–orbit coupling.", "The remaining notes are on the crystal's structure and ground state.", "In a wide-gap oxide of Ti, V, Nb, Ta, Mo or W, the gap in r²SCAN is typically 0 to 15% below the measured edge of absorption, by our tests."], "caution": "Some of these results are doubtful; see the notes after them.", "values": {"largest_longitudinal_e_C_per_m2": 0.74, "largest_longitudinal_d_pC_per_N": 3.4, "largest_shear_d_pC_per_N": 6.7, "size_of_hydrostatic_d_pC_per_N": 3.5, "largest_longitudinal_g_mV_m_per_N": 24.2, "largest_thickness_coupling_k2_percent": 1.6, "largest_shear_thickness_coupling_k2_percent": 3.0, "largest_clamped_film_e31f_C_per_m2": 0.53, "largest_harvesting_figure_GPa": 1.8, "e_C_per_m2": {"e14": -0.01, "e16": 0.38, "e21": 0.61, "e22": 0.44, "e23": 0.43, "e25": -0.16, "e34": 0.55, "e36": -0.02}, "d_pC_per_N": {"d14": -0.1, "d16": 4.8, "d21": 1.9, "d22": 0.7, "d23": 0.9, "d25": -2.2, "d34": 6.7, "d36": -0.2}, "elastic_constants_GPa": {"C11": 243, "C12": 95.5, "C13": 89.3, "C22": 243, "C23": 90.9, "C33": 234, "C44": 81.6, "C55": 79.9, "C66": 79.4, "C15": 3.6, "C25": -1.3, "C35": 7.5, "C46": -0.1}}, "structure": {"cell": {"a": 5.334, "b": 5.499, "c": 7.782, "beta": 90.32}, "sites": [["Na", "2a", 0.2471, 0, 0.0013], ["Y", "2a", 0.2636, 0.0967, 0.5007], ["Mg", "2a", 0.2499, 0.5414, 0.7527], ["W", "2a", 0.2392, 0.5346, 0.2363], ["O", "2a", 0.0529, 0.2153, 0.778], ["O", "2a", 0.075, 0.2346, 0.2172], ["O", "2a", 0.1469, 0.5009, 0.4955], ["O", "2a", 0.3272, 0.5637, 0.0117], ["O", "2a", 0.4418, 0.8129, 0.3132], ["O", "2a", 0.4665, 0.8375, 0.6868]], "relaxed_in": "r²SCAN", "starting_structure": "a calculated one from the Open Quantum Materials Database"}, "ground_state": {"method": "r²SCAN", "program": "dft", "energy_above_hull_meV_per_atom": 0, "magnetic_order": "none"}, "notes_on_the_results": {"notes": ["The longitudinal e is largest in size along (x, y, z) = (−0.41, 0.67, 0.61), at +0.74 C/m². Of that, 0.00 comes from the electrons with the atoms held, and +0.74 from the atoms' shifts.", "A plate's most nearly longitudinal thickness vibration has a coupling k² of up to 1.6%, with the plate's normal along (x, y, z) = (−0.34, 0.64, 0.69). Along it, the static permittivity with the cell held is 15.6, and the stiffness against stretching is 244 GPa. A shear thickness vibration's k² is up to 3.0%, with the normal along c. Its motion is along (x, y, z) = (0.00, 1.00, 0.00), with an e of 0.55 C/m² in size and a stiffness at zero field of 81.6 GPa. The static permittivity along that normal is 13.5.", "In a film that its substrate holds in the plane, the transverse coefficient e₃₁,f, which is the charge on its faces for a stretch in the plane, is up to 0.53 C/m² in size, with the film's normal along b. With that normal, e₃₁,f is +0.53 C/m² for a stretch along (x, y, z) = (0.86, 0.00, −0.51), against +0.17 for one across that. Of the +0.53, −0.04 comes from the electrons with the atoms held, and +0.57 from the atoms' shifts. The harvesting figure e₃₁,f²/ε is up to 1.8 GPa, with the normal along b, where the film's relative permittivity is 17.8.", "In size, the largest longitudinal d is 3.4 pC/N, along (x, y, z) = (−0.47, 0.60, 0.65). The largest voltage coefficient g of a plate with electrodes on its faces, which is d over the free crystal's permittivity, both along its normal, is 24.2 mV m/N, along (x, y, z) = (−0.35, 0.57, 0.74). The largest shear coefficient of any cut is 6.7 pC/N in size, with the field along (x, y, z) = (−0.09, 0.00, 1.00), and the shear in a plane that contains the field. The hydrostatic coefficient, which is the polarisation that an equal pressure on all sides gives, is 3.5 pC/N in size. For a field along the polar axis, in whichever sense gives the larger result, the least of the three principal strain coefficients is 0.2 pC/N. That is no further from zero than its error of 0.8 pC/N, so its sign isn't settled."]}, "run_times": {"this_property": ["r²SCAN DFPT Γ-point phonons, permittivity and Born charges with their ground state (20 atoms, 36 k-points, further k-points of its own for the field's response): 2.5 min on 16 vCPUs (Intel Xeon).", "r²SCAN single point with Berry-phase polarisation, 5 runs (20 atoms, 100 k-points): 38 to 42 s each on 4 vCPUs (Intel Xeon), summing to 3.2 min.", "r²SCAN single point with Berry-phase polarisation, 4 runs (20 atoms, 100 k-points): 16 to 25 s each on 16 vCPUs (Intel Xeon), summing to 79 s.", "Together these used 74 vCPU-minutes."]}}